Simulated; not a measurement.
{"formula": "Ga2VI8", "space_group": "C2/m", "property": "magnetic ground state among collinear orders", "method": {"name": "r²SCAN+U+rVV10 (U = 1 eV on V)", "program": "dft", "known_error": "On oxides and halides with a U in our tests, it told rightly whether a magnet has a net moment or is an antiferromagnet in 158 of 184, missed measured ordered moments by 0.3 μB on average, and gave an order to 10 of 11 that really have none. Its competing phases and elements may have used any of our builds. Put on one zero, their energies agreed within 0.13 meV per atom in nine of ten, but about one magnetic run in fifty ended in another state."}, "notes": ["The moments are spins alone, and a site's is that within a sphere whose radius is about 0.4 of its atom's shortest bond.", "The values with spin–orbit coupling rest on a further run, with no atom moved and the spins started along c. All the others leave it out.", "In our tests on five chlorides and bromides, the gap in r²SCAN with a U was up to 1.5 eV too narrow."], "caution": "Some of these results are doubtful; see the notes after them.", "structure": {"cell": {"a": 14.384, "b": 8.64, "c": 6.804, "beta": 92.45}, "sites": [["Ga", "4i", 0.1726, 0, 0.6136], ["V", "2a", 0, 0, 0], ["I", "4i", 0.1728, 0, 0.2354], ["I", "4i", 0.3407, 0, 0.7313], ["I", "8j", 0.0811, 0.2295, 0.7586]], "relaxed_in": "r²SCAN+U+rVV10 (U = 1 eV on V)", "starting_structure": "a calculated one from the Open Quantum Materials Database"}, "values": {"magnetic_order": "antiferromagnetic", "kind_of_order_is_decided_in_this_method": true, "net_moment_μB_per_formula_unit": 0.0, "site_moments_μB": {"V": [2.67, -2.67]}, "with_spin_orbit": {"sizes_of_spin_moments_μB": {"V": 2.67}}, "without_it_on_the_same_k_points": {"sizes_of_spin_moments_μB": {"V": 2.67}}, "list_of_orders": [{"order": "the ground state's order (spins opposed in all of the V–V pairs at 6.80 Å and all at 8.39 Å)", "energy_meV_per_magnetic_atom": -3.4}, {"order": "spins opposed in all of the V–V pairs at 6.80 Å and half at 8.39 Å", "energy_meV_per_magnetic_atom": -3.3}, {"order": "spins opposed in all of the V–V pairs at 6.80 Å and none at 8.39 Å", "energy_meV_per_magnetic_atom": -3.1}, {"order": "spins opposed in none of the V–V pairs at 6.80 Å and all at 8.39 Å", "energy_meV_per_magnetic_atom": -0.3}, {"order": "parallel spins", "energy_meV_per_magnetic_atom": 0}]}, "ground_state": {"method": "r²SCAN+U+rVV10", "program": "dft", "energy_above_hull_meV_per_atom": 5}, "notes_on_the_results": {"notes": ["By their coarse meshes of k-points, the list's energies can be several meV off.", "The crystal's relaxation moved far from the starting structure.", "Spins are opposed in all of the V–V pairs at 6.80 Å and in all at 8.39 Å. With its spins parallel, the net moment is 3.00 μB per formula unit, which counts the spin outside the spheres too.", "This is the lowest state found from 11 collinear starts. The list's distances and energies, per V, are from rougher runs with fewer k-points, on the structure relaxed from parallel spins. With the full k-points, and relaxed only where that promised a gain, this state lies 3.3 meV per V below parallel spins. Relaxing this order promised next to no gain, so its structure is the one to which the parallel start relaxed. The list leaves out further states, from −0.1 up."]}}